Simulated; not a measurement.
{"formula": "NaLa2TaO6", "space_group": "P2_1/c", "property": "lattice thermal conductivity", "of": {"temperature_K": 300}, "method": {"name": "the phonons' Boltzmann equation with three-phonon, four-phonon and isotope scattering, and wave-like tunnelling between branches, on forces from r²SCAN", "program": "The DFT code, phono3py 4.13 and FourPhonon 1.3, with our own scripts for the force constants", "known_error": "In our test of r²SCAN near 300 K on 7 crystals with such strongly damped phonons, it was typically a factor of 1.4 from the measured value, and mostly too low."}, "notes": ["The crystal is taken as perfectly ordered, and any mixing of its elements on one kind of site, as in a solid solution, would usually lower the conductivity, and greatly if their masses differ widely.", "The conductivity is a mean over directions, for the perfect lattice as it is at 0 K, whether or not that survives to this temperature.", "The force constants were fitted to the forces in 70 randomly displaced supercells, with Born charges found by perturbation theory with r²SCAN.", "The strongest bonds set the cubic forces' share, which says little of a loosely held atom.", "The carriers' medians are weighted by the heat that each mode carries, and that of the free path needn't be the product of the other two. These medians follow whichever modes still carry the heat, so more scattering can raise them.", "Branches are counted from the lowest at each wavevector.", "The phonons' mesh has 315 wavevectors, and a listed mode's share of the heat is that of all its equivalent wavevectors together. The modes nearest Γ also stand for the longer waves that the mesh misses, so their shares, and those of the lowest frequencies, depend on the mesh.", "Tunnelling between branches is in the conductivity, and is left out of the shares of the heat and of the medians.", "Wavevectors q are in the reciprocal axes of the conventional cell.", "The values leave out spin–orbit coupling.", "The remaining notes are on the crystal's structure and ground state.", "In a wide-gap oxide of Ti, V, Nb, Ta, Mo or W, the gap in r²SCAN is typically 0 to 15% below the measured edge of absorption, by our tests."], "caution": "Some of these results are doubtful; see the notes after them.", "structure": {"cell": {"a": 5.692, "b": 5.975, "c": 9.882, "beta": 124.32}, "sites": [["Na", "2a", 0, 0, 0], ["La", "4e", 0.2293, 0.0587, 0.7456], ["Ta", "2d", 0.5, 0, 0.5], ["O", "4e", 0.1634, 0.1753, 0.4489], ["O", "4e", 0.2615, 0.7226, 0.4304], ["O", "4e", 0.3884, 0.0521, 0.2718]], "relaxed_in": "r²SCAN", "starting_structure": "a calculated one from the Materials Project"}, "values": {"conductivity_W_per_m_K": 2.1, "conductivity_by_axis_W_per_m_K": {"a": 2.3, "b": 2.1, "c": 1.9}, "principal_conductivities_W_per_m_K": [1.8, 2.1, 2.3], "isotopically_pure_conductivity_W_per_m_K": 2.1, "conductivity_in_100_nm_grains_W_per_m_K": 1.6, "conductivity_by_axis_within_one_100_nm_grain_W_per_m_K": {"a": 1.8, "b": 1.6, "c": 1.5}, "frequency_below_which_heat_is_carried_in_100_nm_grains_cm-1": {"50%": 54, "90%": 263}, "percent_of_heat_by_the_lowest_three_branches_in_100_nm_grains": 67, "lattice_thermal_diffusivity_mm2_per_s": 0.86, "isochoric_heat_capacity_MJ_per_m3_K": 2.43, "heat_carriers": {"median_free_path_nm": 27, "median_speed_km_per_s": 2.5, "median_lifetime_ps": 9.3, "percent_of_heat_capacity_that_carries_half_the_heat": 0.41}, "frequency_below_which_heat_is_carried_cm-1": {"50%": 43, "90%": 159}, "percent_of_heat_by_frequency_cm-1": {"0 to 50": 58, "50 to 100": 25, "100 to 150": 7, "150 to 200": 1, "200 to 250": 1, "250 to 300": 2, "300 to 350": 1, "over 350": 5}, "percent_of_heat_by_branch": {"1": 22, "2": 28, "3": 26, "4": 3, "5": 2, "6": 1, "7 to 60": 19}, "modes_that_carry_the_most_heat": [{"branch": 3, "at": "q = (0, 1/7, 0)", "equivalent_wavevectors": 2, "frequency_cm-1": 39, "speed_km_per_s": 4.7, "lifetime_ps": 20, "percent_of_heat": 4.9}, {"branch": 3, "at": "q = (1/9, 0, 0)", "equivalent_wavevectors": 2, "frequency_cm-1": 41, "speed_km_per_s": 4.8, "lifetime_ps": 18, "percent_of_heat": 4.1}, {"branch": 3, "at": "q = (1/9, 0, −1/5)", "equivalent_wavevectors": 2, "frequency_cm-1": 38, "speed_km_per_s": 5.0, "lifetime_ps": 17, "percent_of_heat": 4.0}, {"branch": 2, "at": "q = (0, 1/7, 0)", "equivalent_wavevectors": 2, "frequency_cm-1": 25, "speed_km_per_s": 3.0, "lifetime_ps": 32, "percent_of_heat": 3.3}, {"branch": 2, "at": "q = (0, 0, 1/5)", "equivalent_wavevectors": 2, "frequency_cm-1": 26, "speed_km_per_s": 3.0, "lifetime_ps": 33, "percent_of_heat": 3.0}, {"branch": 3, "at": "q = (1/9, 1/7, 0)", "equivalent_wavevectors": 4, "frequency_cm-1": 56, "speed_km_per_s": 4.3, "lifetime_ps": 9.3, "percent_of_heat": 3.0}, {"branch": 3, "at": "q = (1/9, 1/7, −1/5)", "equivalent_wavevectors": 4, "frequency_cm-1": 56, "speed_km_per_s": 4.5, "lifetime_ps": 7.5, "percent_of_heat": 2.7}, {"branch": 2, "at": "q = (1/9, 1/7, −1/5)", "equivalent_wavevectors": 4, "frequency_cm-1": 31, "speed_km_per_s": 2.7, "lifetime_ps": 20, "percent_of_heat": 2.7}], "heat_capacity_weighted_anharmonic_linewidth_percent_of_frequency": 4.1, "cubic_forces_at_classical_thermal_displacements_percent_of_harmonic": 16, "four_phonon_percent_of_heat_carrying_phonons_scattering": 11, "tunnelling_percent_of_conductivity": 19}, "ground_state": {"method": "r²SCAN", "program": "dft", "energy_above_hull_meV_per_atom": 0, "magnetic_order": "none"}, "notes_on_the_results": {"notes": ["The direction of the lowest principal value lies 13° from c.", "The conductivity would be 10% higher without four-phonon scattering, and unchanged in the relaxation-time approximation.", "Our own correction for the longest sound waves, which phono3py's mesh samples poorly, gives 16% of the conductivity.", "The grains' walls are taken to scatter every phonon. The conductivity in grains includes 0.41 W/(m K) of tunnelling, which was calculated again with the walls' scattering added to the modes' widths. The values by axis within one grain include tunnelling.", "Tunnelling isn't calculated again for the mean values without four-phonon scattering and with one isotope of each element, but is held at 0.41 W/(m K).", "By the fitted force constants, the lowest optical mode at Γ is 63 cm⁻¹, with 44% of its kinetic energy on La, 41% on Ta and 14% on O; and the lowest mode of the waves that double the cell, at q = (0, 0, 1/2), is 52 cm⁻¹, moving the atoms mostly along a, with 48% of its kinetic energy on La, 36% on Ta and 15% on O. A mode can be low because its atoms are heavy, so these shares needn't show which atom is held most loosely.", "At 300 K its phonons are strongly damped. Heat then also shifts their frequencies, which is left out, and can change the value by a third or more.", "A separate calculation of its harmonic spectrum, by frozen waves, found no imaginary mode at its own wavevectors."]}, "run_times": {"this_property": ["Drawing of randomly displaced supercells: 2 s on 4 vCPUs (AMD EPYC).", "r²SCAN single point, 68 runs: from 11 s (100 atoms, 2 k-points) to 43 s (100 atoms, 6 k-points) on 16 vCPUs, summing to 20 min.", "r²SCAN single point, 6 runs: from 24 s (80 atoms, 2 k-points) to 27 s (60 atoms, 4 k-points) on 4 vCPUs (AMD EPYC), summing to 2.5 min.", "r²SCAN DFPT permittivity and Born charges with their ground state (20 atoms, 36 k-points, further k-points of its own for the field's response): 18 s on 16 vCPUs (Intel Xeon).", "phono3py and FourPhonon, phonon Boltzmann transport with three-phonon scattering and randomly sampled four-phonon processes, after a fit of force constants to given forces (20 atoms, 315 three-phonon q-points): 5.4 min on 16 vCPUs (AMD EPYC).", "Together these used 7.0 vCPU-hours."]}}